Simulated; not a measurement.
{"formula": "BaCuSb", "space_group": "P-6m2", "property": "orbital make-up of the electronic states", "method": {"name": "r²SCAN+rVV10, with Löwdin's projections of the states", "program": "our DFT code", "known_error": "In our tests on 61 crystals, our DFT code and VASP agreed within 0.05 eV on a centre and 1 point on a share nine times in ten, but another choice of orbitals often changes a share by 10 to 60% of itself, and typically moves a centre by 0.1 eV, or by 0.3 for an early metal's d and 0.7 for a metal's p."}, "notes": ["Our DFT code projects the states on free atoms' orbitals, made orthogonal by Löwdin's method, and our own script averages over energy, so counts and shares are approximate.", "A shell's centre is the mean energy of the middle 80% of its filled states, over all its element's atoms, and its marks are the means around their 10% and 90% points. Its count includes its share of the bonds, so a formally empty shell has one too.", "Energies are from the Fermi level, and states are counted down to −12 eV, or −17 for Ba 5p, Sb 5s and Sb 5p. A shell may have gaps between its marks, so its centre is a mean and needn't be a level. Weight in a distant band can pull a mark far out, and the centre too.", "Densities of states are of both spins, and are converged to about 5%, except beside narrow peaks and in dips. Those at the Fermi level are averaged over about 0.1 eV, so beside a steep edge they take in its tail.", "The rest of the states lies in shells that aren't named, such as most elements' outer s, or in no orbital, as between the atoms. Most metals' empty p shells aren't projected on, so their neighbours' counts and shares take in part of that weight.", "The empty d shell of Ba is projected on for the shares, and not for the counts.", "The d shell of Ba is wide enough to take in part of the neighbours' states, so its weight at the Fermi level can be too high.", "These states are calculated without spin–orbit coupling, which would split Ba 5p and Sb 5p."], "caution": "Some of these results are doubtful; see the notes after them.", "structure": {"cell": {"a": 4.542, "c": 4.814}, "sites": [["Ba", "1a", 0, 0, 0], ["Cu", "1d", "1/3", "2/3", 0.5], ["Sb", "1f", "2/3", "1/3", 0.5]], "relaxed_in": "r²SCAN+rVV10", "starting_structure": "a calculated one from the Alexandria database"}, "values": {"filled_shells": {"Ba 5p": {"electrons_per_atom": 6.0, "centre_eV": -14.15, "lower_mark_eV": -14.4, "upper_mark_eV": -13.7}, "Cu 3d": {"electrons_per_atom": 9.8, "centre_eV": -3.18, "lower_mark_eV": -3.7, "upper_mark_eV": -2.3}, "Sb 5s": {"electrons_per_atom": 1.7, "centre_eV": -9.6, "lower_mark_eV": -10.2, "upper_mark_eV": -6.9}, "Sb 5p": {"electrons_per_atom": 4.6, "centre_eV": -2.71, "lower_mark_eV": -4.8, "upper_mark_eV": -1.2}}, "states_at_the_fermi_level_per_eV_per_atom": 0.072, "mean_states_per_eV_per_atom_in_ranges_from_the_fermi_level": {"−1.5 to 0 eV": 0.31, "−0.3 to 0 eV": 0.029, "0 to 0.3 eV": 0.63, "0 to 1.5 eV": 0.44}, "shares_at_the_fermi_level_percent": {"Ba 5d": 57, "Sb 5p": 12, "Cu 3d": 1, "Sb 5s": 1, "the rest": 29}, "states_at_the_fermi_level_per_eV_per_atom_of_its_element": {"Ba 5d": 0.12, "Cu 3d": 0.002, "Sb 5s": 0.001, "Sb 5p": 0.027}}, "ground_state": {"method": "r²SCAN+rVV10", "program": "our DFT code", "energy_above_hull_meV_per_atom": 10, "magnetic_order": "none"}, "notes_on_the_results": {"notes": ["Averaged over about 0.1 eV, the curve that gives the ranges' means has 0.211 at its own Fermi level, so the figures at the Fermi level depend much on how the states are smeared and sampled.", "Within 1.5 eV of the Fermi level the density of states, per eV and atom and averaged over about 0.1 eV, is highest (1.25) at the lower end of that range. Within 1.5 eV of the Fermi level it is lowest (0.031) at −0.15 eV.", "The remaining notes are on the crystal's structure and ground state.", "The crystal lies 10 meV per atom above another structure of this formula, one from the Materials Project in space group P6_3/mmc.", "The ground state's bands, in r²SCAN+rVV10, touch or overlap only slightly, and that functional can close a real gap."]}, "run_times": {"this_property": ["Our DFT code, r²SCAN+rVV10 single point with density of states, 2 runs (3 atoms, 648 k-points, 4,046-point k-mesh for the density of states): 28 s each on 4 vCPUs (AMD EPYC).", "Of these, the runs added for the analysis of the shells (methods run: r²SCAN+rVV10) used 1.9 vCPU-minutes.", "Of these, the runs added for the analysis of the Fermi level (methods run: r²SCAN+rVV10) used 1.9 vCPU-minutes.", "A calculation may also rest on runs that weren't added for it."]}}